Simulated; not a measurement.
{"material": "amorphous Al₈₅La₁₅ oxide", "family": "amorphous high-κ oxides", "design": {"base": "Al", "second": "La", "second_percent": 15, "third": null, "third_percent": 0, "fourth": null, "fourth_percent": 0, "nitrogen": 0}, "nominal_atomic_percent": {"Al": 34.0, "La": 6.0, "O": 60.0}, "method": "One cell of this glass, which learned potentials quenched from the melt and DFT then relaxed. One cell's values scatter about the glass's. Springs kept the hot anions from pairing. So fast a quench leaves more disorder than a real glass has, and the composition may really crystallise or unmix. VASP then calculated the cells in r²SCAN+rVV10 at one k-point, without spin. A cell counts as relaxed if no force is over 0.15 eV/Å. A learned potential proposes how the ions follow a strain or a field, and directions in which it slides are pinned. That can leave one cell's modulus a fifth too high. The moduli are Voigt's averages, an upper bound. Neighbours are counted within 1.32 times the cation's usual distance to its three nearest anions, and their means are over the cations. The mean bond length averages each kind of bond's median. The formation energy is from the elements' crystals and molecules, whose runs had their own cutoff and k-meshes, with no correction. ε∞ and the Born charges are plain r²SCAN's. The spectrum is VASP's r²SCAN+U, with a U of 3 eV on La's 4f shell, in Dudarev's form. It is of independent electrons on a 2×2×2 mesh, with the empty bands raised by HSE06's shift from r²SCAN+U's levels. Tauc's line is fitted where α is 30,000 to 200,000 per cm, and no gap is given where it ends well below the cells' lowest transitions. The index is at 633 nm, from ε∞ in a finite field, with that spectrum's dispersion.", "check_against_measurements": {"summary": "Against measurements on dense films and bulk glasses of oxides and oxynitrides, this method's mean error, and its root-mean-square error in a change, were: density 1% low and 5% (45 cases); Young's modulus 18% low and 21% (29 cases); index 1% high and 3% (34 cases); dielectric constant κ 3% low and 37% (76 cases); Tauc gap 13% low and 23% (31 cases, and 1 with no value). Over amorphous materials of all sorts, they were 1% high and 2% for 50 bond lengths, and 1% high and 13% for 53 coordination numbers. No formation energy or thermal conductivity was compared. Those cases had no U on La, so the Tauc gap and the index with it haven't been compared with measurements.", "properties": {"density": {"bar": "met", "least_change_taken_as_resolved": "12%"}, "Young's modulus": {"bar": "missed, with an error in a change of 21% (23% among films), against a bar of 11% and 64% for predicting no change", "least_change_taken_as_resolved": "26%"}, "refractive index": {"bar": "missed, with an error in a change of 4.1% among films, against a bar of 3.5% and 19% for predicting no change", "least_change_taken_as_resolved": "7%"}, "dielectric constant κ": {"bar": "missed, with an error in a change of 37% (45% among films), against a bar of 15% and 90% for predicting no change", "least_change_taken_as_resolved": "57%"}, "Tauc gap": {"bar": "missed, with an error in a change of 23%, against a bar of 9% and 39% for predicting no change", "least_change_taken_as_resolved": "26%"}, "mean bond length": {"bar": "missed, with an error in a change of 2.7% among films, against a bar of 2% and 22% for predicting no change", "least_change_taken_as_resolved": "4%"}, "mean coordination number": {"bar": "missed, with an error in a change of 13% (15% among films), against a bar of 10% and 69% for predicting no change", "least_change_taken_as_resolved": "17%"}}}, "atoms_in_the_cell": {"Al": 34, "La": 6, "O": 60}, "density_g_per_cm3": 3.724, "youngs_modulus_gpa": 115.922, "mean_coordination": 4.675, "mean_bond_length_angstrom": 1.938, "formation_energy_ev_per_atom": -3.317, "static_dielectric_constant": 10.54, "refractive_index": 1.735, "tauc_gap_ev": 5.891, "bulk_modulus_gpa": 102.318, "shear_modulus_gpa": 44.205, "electronic_dielectric_constant": 2.956, "hse06_gap_between_levels_at_gamma_ev": 5.591, "failures": [], "structure_from_the_learned_potential": {"cubic_cell_side_angstrom": 10.649, "positions_angstrom": {"Al": [[5.343, 5.287, 4.382], [4.767, 10.077, 4.141], [6.738, 4.071, 1.761], [4.337, 2.277, 4.859], [8.773, 7.091, 8.495], [0.533, 6.269, 3.085], [8.31, 6.524, 3.912], [9.49, 5.095, 6.76], [8.879, 3.6, 4.508], [5.052, 3.944, 6.862], [2.595, 1.938, 0.183], [8.554, 9.421, 1.319], [7.751, 9.515, 4.311], [2.469, 6.744, 4.862], [3.351, 2.314, 8.084], [8.364, 1.525, 6.197], [0.907, 0.398, 5.128], [9.442, 1.037, 3.036], [0.142, 2.486, 7.368], [1.19, 3.575, 4.857], [4.04, 6.973, 6.863], [1.73, 0.073, 8.916], [7.26, 9.18, 9.333], [1.897, 5.088, 7.734], [3.352, 9.757, 6.372], [2.241, 6.523, 0.112], [6.297, 0.069, 6.918], [4.421, 9.138, 9.142], [10.317, 8.006, 5.537], [0.184, 8.546, 10.259], [0.42, 4.21, 10.157], [9.835, 9.996, 7.581], [9.625, 3.564, 1.994], [8.727, 6.388, 0.88]], "La": [[5.626, 5.743, 9.529], [5.457, 0.805, 1.218], [5.332, 7.579, 2.094], [1.86, 10.013, 1.976], [7.902, 2.909, 9.17], [3.047, 4.268, 2.302]], "O": [[6.607, 2.738, 0.621], [0.92, 7.627, 4.287], [2.825, 3.061, 4.388], [0.647, 2.037, 5.676], [10.282, 9.317, 1.067], [7.136, 7.432, 9.312], [1.694, 3.406, 0.39], [6.037, 3.901, 8.298], [7.803, 7.854, 1.52], [8.637, 1.806, 4.448], [8.581, 8.957, 8.132], [0.061, 9.672, 6.06], [9.676, 7.197, 10.091], [9.562, 1.913, 1.557], [1.692, 1.618, 8.023], [4.991, 10.161, 5.94], [7.011, 1.592, 7.347], [1.466, 6.096, 1.645], [5.484, 3.658, 5.131], [0.632, 4.292, 6.731], [8.972, 3.292, 6.4], [7.737, 10.413, 5.834], [3.816, 9.298, 2.872], [5.916, 9.861, 8.412], [5.29, 4.421, 2.646], [6.186, 9.123, 3.734], [10.332, 3.214, 8.941], [1.483, 5.274, 4.226], [7.186, 5.441, 0.717], [0.363, 9.625, 8.819], [3.345, 4.092, 7.859], [8.79, 8.099, 4.623], [0.313, 0.305, 3.512], [9.756, 4.656, 0.61], [8.959, 5.339, 5.058], [9.982, 6.955, 6.946], [4.335, 2.11, 6.663], [5.069, 1.117, 3.769], [3.468, 8.153, 5.674], [5.138, 5.736, 6.352], [1.706, 0.464, 10.578], [3.896, 1.854, 9.66], [8.095, 3.922, 2.885], [6.621, 6.35, 3.825], [8.535, 5.338, 8.229], [3.868, 6.218, 3.872], [4.792, 9.315, 0.169], [1.867, 8.201, 10.56], [2.409, 6.29, 6.628], [3.121, 9.929, 8.132], [2.58, 0.029, 5.155], [1.422, 5.538, 9.4], [7.659, 10.212, 0.02], [3.881, 6.044, 0.486], [8.347, 10.32, 2.839], [4.303, 7.511, 8.475], [10.498, 3.547, 3.586], [3.334, 1.633, 1.715], [9.609, 1.061, 7.465], [9.508, 6.309, 2.598]]}}, "structure_relaxed_by_dft": {"cubic_cell_side_angstrom": 10.653, "positions_angstrom": {"Al": [[5.346, 5.287, 4.386], [4.769, 10.068, 4.136], [6.742, 4.078, 1.757], [4.341, 2.27, 4.855], [8.778, 7.092, 8.496], [0.536, 6.283, 3.083], [8.318, 6.524, 3.913], [9.492, 5.099, 6.762], [8.872, 3.6, 4.511], [5.049, 3.941, 6.852], [2.598, 1.949, 0.19], [8.56, 9.428, 1.324], [7.756, 9.51, 4.311], [2.466, 6.745, 4.861], [3.356, 2.32, 8.087], [8.366, 1.522, 6.2], [0.897, 0.395, 5.14], [9.443, 1.039, 3.04], [0.149, 2.483, 7.372], [1.188, 3.577, 4.861], [4.039, 6.97, 6.861], [1.736, 0.073, 8.926], [7.253, 9.177, 9.343], [1.888, 5.09, 7.732], [3.355, 9.761, 6.377], [2.249, 6.526, 0.108], [6.304, 0.057, 6.921], [4.416, 9.131, 9.151], [10.32, 8.012, 5.542], [0.191, 8.547, 10.258], [0.416, 4.221, 10.162], [9.833, 10.006, 7.595], [9.635, 3.567, 1.996], [8.737, 6.393, 0.881]], "La": [[5.63, 5.738, 9.529], [5.465, 0.816, 1.219], [5.341, 7.569, 2.093], [1.854, 10.022, 1.993], [7.91, 2.933, 9.144], [3.044, 4.273, 2.31]], "O": [[6.613, 2.746, 0.609], [0.918, 7.632, 4.291], [2.829, 3.064, 4.405], [0.64, 2.037, 5.679], [10.287, 9.319, 1.061], [7.138, 7.427, 9.315], [1.685, 3.412, 0.398], [6.03, 3.906, 8.291], [7.812, 7.857, 1.527], [8.631, 1.806, 4.449], [8.584, 8.96, 8.148], [0.047, 9.681, 6.068], [9.685, 7.197, 10.096], [9.569, 1.914, 1.562], [1.694, 1.621, 8.034], [4.993, 10.172, 5.933], [7.016, 1.581, 7.356], [1.463, 6.107, 1.638], [5.493, 3.65, 5.123], [0.627, 4.292, 6.724], [8.964, 3.295, 6.399], [7.74, 10.412, 5.832], [3.81, 9.289, 2.872], [5.912, 9.845, 8.409], [5.292, 4.425, 2.645], [6.19, 9.129, 3.718], [10.341, 3.231, 8.934], [1.482, 5.275, 4.218], [7.186, 5.451, 0.717], [0.365, 9.634, 8.827], [3.34, 4.097, 7.853], [8.794, 8.098, 4.624], [0.306, 0.302, 3.521], [9.753, 4.663, 0.61], [8.966, 5.339, 5.057], [9.984, 6.956, 6.949], [4.333, 2.119, 6.66], [5.069, 1.107, 3.762], [3.469, 8.157, 5.678], [5.131, 5.73, 6.338], [1.729, 0.462, 10.591], [3.895, 1.856, 9.665], [8.097, 3.923, 2.882], [6.628, 6.348, 3.836], [8.537, 5.338, 8.234], [3.868, 6.214, 3.876], [4.812, 9.311, 0.172], [1.877, 8.206, 10.559], [2.409, 6.283, 6.62], [3.126, 9.932, 8.139], [2.57, 0.027, 5.167], [1.427, 5.541, 9.402], [7.652, 10.21, 0.03], [3.892, 6.042, 0.487], [8.355, 10.32, 2.845], [4.301, 7.505, 8.477], [10.498, 3.539, 3.593], [3.353, 1.671, 1.719], [9.612, 1.069, 7.474], [9.514, 6.304, 2.598]]}}, "run_times": ["melt and quench on the learned potential PET-MAD-S 1.6 (with VASP's single points, to correct its pressure), 6 runs (100 atoms): 4,540 to 6,513 s each on 4 vCPUs (AMD EPYC).", "r²SCAN+rVV10 relaxation in VASP, 6 runs (100 atoms): 309 to 409 s each on 16 vCPUs (AMD EPYC).", "r²SCAN response to a field in VASP, 4 runs (100 atoms): 973 to 1,823 s each on 16 vCPUs (AMD EPYC, Intel Xeon).", "r²SCAN+rVV10 force constants in VASP, 4 runs (100 atoms): 557 to 978 s each on 16 vCPUs (AMD EPYC).", "r²SCAN+rVV10 elastic constants in VASP, 6 runs (100 atoms): 848 to 1,261 s each on 16 vCPUs (AMD EPYC).", "HSE06 levels in VASP, 4 runs (100 atoms): 138 to 303 s each on 16 vCPUs (AMD EPYC).", "r²SCAN+U levels in VASP, 4 runs (100 atoms): 118 to 173 s each on 4 vCPUs (AMD EPYC).", "r²SCAN+U optical spectrum in VASP, 4 runs (100 atoms): 410 to 778 s each on 16 vCPUs (AMD EPYC, Intel Xeon)."]}